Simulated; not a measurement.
{"formula": "Tl2Pd3(P2O7)2", "space_group": "Imma", "property": "Bader charges", "method": {"name": "r²SCAN, with Bader's analysis of the density", "program": "our DFT code", "known_error": "In our tests on over 100 crystals, our DFT code's and VASP's mean charges of an element differed by 0.01 e in the median, and by about 0.3 e at most, in perchlorates, where our DFT code's match a calculation with all the electrons."}, "notes": ["Sites are numbered by element in the order of the structure's list, and are given only where an element's atoms differ by 0.05 e or more.", "A Bader charge is not an oxidation state: in a salt it's usually smaller, and in an alloy it also counts how the atoms share the space.", "Our own script averages the atoms' charges, and gives any maximum of the density on a bond between two like atoms of a non-metal or metalloid to those atoms.", "The values leave out spin–orbit coupling.", "The remaining notes are on the crystal's structure and ground state.", "In our tests on compounds of Rh, Ir, Pd, Pt or Au with oxygen or a halogen, the gap in r²SCAN was typically 30 to 50% narrower than HSE06's, which may itself be too wide."], "values": {"mean_charges_e": {"Tl": 0.87, "Pd": 0.99, "P": 3.86, "O": -1.44}, "charges_of_unlike_sites_e": {"O1": -1.6, "O2": -1.42, "O3": -1.4, "O4": -1.42}, "mean_basin_volumes_Å3": {"Tl": 30.7, "Pd": 18.9, "P": 2.9, "O": 15.8}}, "structure": {"cell": {"a": 10.011, "b": 14.091, "c": 10.034}, "sites": [["Tl", "8h", 0, 0.0258, 0.3116], ["Pd", "4a", 0, 0, 0], ["Pd", "4c", 0.25, 0.25, 0.25], ["Pd", "4e", 0, 0.25, 0.55], ["P", "16j", 0.2187, 0.1495, 0.978], ["O", "8i", 0.1682, 0.25, 0.9209], ["O", "16j", 0.1324, 0.142, 0.5545], ["O", "16j", 0.1426, 0.0733, 0.9028], ["O", "16j", 0.1867, 0.1465, 0.1269]], "relaxed_in": "r²SCAN", "starting_structure": "a calculated one from the Materials Project"}, "ground_state": {"method": "r²SCAN", "program": "our DFT code", "energy_above_hull_meV_per_atom": 0, "magnetic_order": "none"}, "run_times": {"this_property": ["Our DFT code, r²SCAN single point with Bader charges (46 atoms, 72 k-points): 37 s on 16 vCPUs (AMD EPYC)."]}}